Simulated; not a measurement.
{"material": "amorphous La₆₀Al₃₃Sc₇ oxynitride with 43% N", "family": "amorphous high-κ oxides", "design": {"base": "La", "second": "Sc", "second_percent": 7, "third": "Al", "third_percent": 33, "fourth": null, "fourth_percent": 0, "nitrogen": 43}, "nominal_atomic_percent": {"Al": 14.77, "La": 26.85, "N": 23.76, "O": 31.49, "Sc": 3.13}, "method": "One cell of this glass, which learned potentials quenched from the melt and DFT then relaxed. One cell's values scatter about the glass's. Springs kept the hot anions from pairing. So fast a quench leaves more disorder than a real glass has, and the composition may really crystallise or unmix. VASP then calculated the cells in r²SCAN+rVV10 at one k-point, without spin. A cell counts as relaxed if no force is over 0.15 eV/Å. A learned potential proposes how the ions follow a strain or a field, and directions in which it slides are pinned. That can leave one cell's modulus a fifth too high. The moduli are Voigt's averages, an upper bound. Neighbours are counted within 1.32 times the cation's usual distance to its three nearest anions, and their means are over the cations. The mean bond length averages each kind of bond's median. The formation energy is from the elements' crystals and molecules, whose runs had their own cutoff and k-meshes, with no correction. The electrons' responses are plain r²SCAN's. The spectrum is of independent electrons on a finer mesh, with the empty bands raised by HSE06's shift. Tauc's line is fitted where α is 30,000 to 200,000 per cm, and no gap is given where it ends well below the cells' lowest transitions. The index is at 633 nm, from ε∞ in a finite field, with that spectrum's dispersion.", "check_against_measurements": {"summary": "Against measurements on dense films and bulk glasses of oxides and oxynitrides, this method's mean error, and its root-mean-square error in a change, were: density 1% low and 5% (45 cases); Young's modulus 18% low and 21% (29 cases); index 1% high and 3% (34 cases); dielectric constant κ 3% low and 37% (76 cases); Tauc gap 13% low and 23% (31 cases, and 1 with no value). Over amorphous materials of all sorts, they were 1% high and 2% for 50 bond lengths, and 1% high and 13% for 53 coordination numbers. No formation energy or thermal conductivity was compared.", "properties": {"density": {"bar": "met", "least_change_taken_as_resolved": "12%"}, "Young's modulus": {"bar": "missed, with an error in a change of 21% (23% among films), against a bar of 11% and 64% for predicting no change", "least_change_taken_as_resolved": "26%"}, "refractive index": {"bar": "missed, with an error in a change of 4.1% among films, against a bar of 3.5% and 19% for predicting no change", "least_change_taken_as_resolved": "7%"}, "dielectric constant κ": {"bar": "missed, with an error in a change of 37% (45% among films), against a bar of 15% and 90% for predicting no change", "least_change_taken_as_resolved": "57%"}, "Tauc gap": {"bar": "missed, with an error in a change of 23%, against a bar of 9% and 39% for predicting no change", "least_change_taken_as_resolved": "26%"}, "mean bond length": {"bar": "missed, with an error in a change of 2.7% among films, against a bar of 2% and 22% for predicting no change", "least_change_taken_as_resolved": "4%"}, "mean coordination number": {"bar": "missed, with an error in a change of 13% (15% among films), against a bar of 10% and 69% for predicting no change", "least_change_taken_as_resolved": "17%"}}}, "known_limit": "In the comparison with measurements, five of nine films with much La or Zr had a calculated κ of 1.6 to 1.8 times the measured one, though two of LaLuO₃ had a third too little. So a rise in κ that comes from adding either may not be real.", "atoms_in_the_cell": {"Al": 15, "La": 28, "N": 24, "O": 33, "Sc": 3}, "density_g_per_cm3": 5.513, "youngs_modulus_gpa": 102.233, "mean_coordination": 5.457, "mean_bond_length_angstrom": 2.339, "formation_energy_ev_per_atom": -2.606, "bulk_modulus_gpa": 89.214, "shear_modulus_gpa": 39.05, "failures": [], "structure_from_the_learned_potential": {"cubic_cell_side_angstrom": 11.699, "positions_angstrom": {"Al": [[1.124, 0.591, 8.285], [10.703, 6.043, 5.321], [1.272, 4.368, 4.315], [8.766, 5.414, 7.992], [1.359, 1.071, 3.833], [5.566, 4.825, 9.371], [3.042, 9.498, 7.591], [0.057, 10.295, 9.311], [3.817, 10.179, 4.417], [8.074, 8.767, 7.988], [9.725, 3.653, 5.828], [3.415, 7.243, 5.133], [4.722, 7.782, 8.187], [4.796, 4.473, 0.471], [0.73, 2.432, 5.866]], "La": [[0.971, 7.157, 2.951], [9.547, 0.458, 6.426], [11.297, 5.454, 11.293], [8.125, 6.798, 2.294], [2.838, 7.134, 10.833], [11.437, 1.083, 11.561], [10.633, 8.908, 0.422], [5.74, 10.67, 8.923], [5.209, 1.419, 0.546], [4.331, 4.599, 3.858], [6.761, 6.376, 5.941], [4.639, 8.003, 2.181], [8.165, 3.346, 0.377], [11.269, 7.276, 8.128], [6.611, 10.259, 5.551], [7.43, 7.036, 10.552], [9.674, 8.975, 4.481], [2.016, 2.99, 1.284], [10.998, 3.059, 8.848], [10.004, 0.834, 2.856], [0.993, 9.963, 5.367], [7.033, 2.496, 3.724], [7.394, 10.541, 1.616], [2.748, 5.37, 7.693], [8.603, 11.67, 10.04], [2.896, 10.793, 10.709], [3.721, 1.154, 6.094], [6.755, 2.723, 7.389]], "N": [[9.278, 6.664, 0.196], [3.729, 3.159, 11.327], [3.98, 10.505, 6.261], [11.564, 4.181, 5.536], [7.072, 4.897, 8.294], [1.555, 2.199, 7.512], [9.33, 2.631, 7.292], [9.173, 5.424, 6.163], [2.336, 5.794, 4.666], [6.303, 8.496, 7.429], [1.409, 10.416, 8.002], [6.284, 4.773, 11.138], [0.069, 0.717, 5.22], [3.252, 7.694, 6.924], [2.105, 2.685, 4.469], [2.574, 11.4, 3.955], [9.364, 2.648, 4.302], [11.472, 7.706, 5.712], [5.008, 6.751, 4.265], [3.888, 9.149, 9.243], [1.294, 6.076, 9.366], [7.414, 1.324, 1.711], [4.442, 6.275, 9.185], [0.703, 0.903, 2.095]], "O": [[10.343, 6.265, 3.554], [6.0, 4.057, 5.395], [7.69, 8.06, 4.53], [5.204, 3.457, 1.973], [4.209, 0.748, 9.054], [10.701, 8.975, 9.54], [0.301, 9.518, 2.963], [3.833, 5.853, 1.148], [8.895, 9.756, 6.76], [5.897, 1.13, 5.509], [3.227, 0.39, 0.938], [5.338, 10.054, 3.502], [9.489, 2.131, 10.454], [8.792, 7.207, 8.308], [0.66, 4.592, 2.632], [1.624, 1.035, 9.954], [7.466, 0.361, 7.942], [2.858, 8.654, 4.127], [6.42, 11.378, 11.126], [9.101, 9.002, 2.177], [0.592, 10.473, 11.023], [6.576, 8.158, 0.956], [9.592, 11.174, 0.448], [8.201, 4.468, 2.463], [8.567, 11.191, 4.287], [11.03, 0.205, 8.782], [0.573, 3.306, 11.223], [7.824, 9.435, 9.622], [10.15, 5.156, 9.105], [10.237, 2.86, 1.48], [0.691, 7.183, 0.607], [4.528, 3.572, 8.417], [2.919, 9.217, 0.967]], "Sc": [[3.203, 2.407, 9.507], [1.917, 10.787, 2.071], [10.164, 4.111, 3.005]]}}, "structure_relaxed_by_dft": {"cubic_cell_side_angstrom": 11.682, "positions_angstrom": {"Al": [[1.144, 0.588, 8.21], [10.681, 6.03, 5.322], [1.253, 4.371, 4.286], [8.756, 5.372, 7.962], [1.294, 1.045, 3.822], [5.551, 4.787, 9.363], [3.049, 9.505, 7.587], [0.081, 10.304, 9.28], [3.785, 10.179, 4.442], [8.024, 8.714, 7.953], [9.695, 3.645, 5.79], [3.379, 7.242, 5.15], [4.716, 7.786, 8.184], [4.795, 4.487, 0.503], [0.707, 2.436, 5.832]], "La": [[0.975, 7.153, 2.944], [9.492, 0.464, 6.368], [11.328, 5.407, 11.289], [8.143, 6.799, 2.27], [2.859, 7.129, 10.859], [11.421, 1.095, 11.545], [10.647, 8.887, 0.435], [5.756, 10.683, 8.993], [5.22, 1.43, 0.382], [4.302, 4.66, 3.799], [6.727, 6.376, 5.931], [4.661, 8.046, 2.223], [8.163, 3.276, 0.36], [11.201, 7.305, 8.149], [6.573, 10.257, 5.539], [7.429, 6.984, 10.528], [9.658, 8.953, 4.485], [2.054, 2.93, 1.342], [10.958, 3.001, 8.813], [9.943, 0.805, 2.826], [0.977, 9.925, 5.384], [6.997, 2.506, 3.688], [7.409, 10.534, 1.538], [2.719, 5.394, 7.704], [8.749, 11.486, 9.908], [2.879, 10.778, 10.742], [3.693, 1.232, 5.866], [6.726, 2.718, 7.364]], "N": [[9.323, 6.694, 0.17], [3.647, 3.281, 11.332], [3.936, 10.559, 6.273], [11.526, 4.17, 5.49], [7.065, 4.869, 8.301], [1.576, 2.2, 7.448], [9.303, 2.621, 7.248], [9.138, 5.403, 6.132], [2.306, 5.798, 4.663], [6.273, 8.467, 7.373], [1.42, 10.391, 7.981], [6.27, 4.71, 11.123], [0.055, 0.713, 5.23], [3.252, 7.711, 6.926], [2.054, 2.676, 4.393], [2.566, 11.413, 3.95], [9.343, 2.63, 4.27], [11.454, 7.691, 5.747], [4.973, 6.773, 4.283], [3.899, 9.163, 9.239], [1.303, 6.142, 9.38], [7.43, 1.34, 1.726], [4.458, 6.264, 9.168], [0.67, 0.856, 2.086]], "O": [[10.346, 6.271, 3.555], [5.91, 4.047, 5.38], [7.686, 8.028, 4.498], [5.147, 3.412, 1.957], [4.364, 0.821, 9.715], [10.589, 9.078, 9.502], [0.321, 9.504, 2.958], [3.912, 5.888, 1.234], [8.875, 9.753, 6.794], [5.919, 1.103, 5.456], [3.255, 0.426, 0.968], [5.296, 10.055, 3.523], [9.477, 2.048, 10.412], [8.758, 7.163, 8.272], [0.669, 4.598, 2.598], [1.627, 1.012, 9.882], [7.393, 0.371, 7.943], [2.836, 8.656, 4.152], [6.584, 11.322, 11.129], [9.124, 8.996, 2.186], [0.574, 10.452, 11.001], [6.58, 8.133, 0.945], [9.571, 11.126, 0.421], [8.201, 4.466, 2.434], [8.553, 11.161, 4.306], [11.04, 0.219, 8.7], [0.603, 3.265, 11.195], [7.747, 9.352, 9.589], [10.15, 5.117, 9.059], [10.235, 2.85, 1.454], [0.741, 7.153, 0.613], [4.527, 3.518, 8.428], [2.918, 9.203, 1.013]], "Sc": [[3.175, 2.427, 9.574], [1.913, 10.757, 2.084], [10.139, 4.099, 2.982]]}}, "run_times": ["melt and quench on the learned potential PET-MAD-S 1.6 (with VASP's single points, to correct its pressure), 6 runs (96 to 103 atoms): 5,453 to 6,613 s each on 4 vCPUs (AMD EPYC).", "r²SCAN+rVV10 relaxation in VASP, 6 runs (96 to 103 atoms): 786 to 2,583 s each on 16 vCPUs (AMD EPYC, Intel Xeon).", "r²SCAN response to a field in VASP, 4 runs (96 to 103 atoms): 2,902 to 6,145 s each on 16 vCPUs (AMD EPYC).", "r²SCAN+rVV10 force constants in VASP, 4 runs (96 to 103 atoms): 1,264 to 1,486 s each on 16 vCPUs (AMD EPYC, Intel Xeon).", "r²SCAN+rVV10 elastic constants in VASP, 6 runs (96 to 103 atoms): 1,533 to 5,117 s each on 16 vCPUs (AMD EPYC, Intel Xeon).", "HSE06 levels in VASP, 4 runs (96 to 103 atoms): 490 to 674 s each on 16 vCPUs (AMD EPYC).", "r²SCAN optical spectrum in VASP, 4 runs (96 to 103 atoms): 1,104 to 2,170 s each on 16 vCPUs (AMD EPYC)."]}